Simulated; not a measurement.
{"property": "capture of carriers at a defect's level", "host": "Hf₀.₅Zr₀.₅O₂ in hafnia's polar orthorhombic form, with Hf and Zr in alternate (001) planes", "formula": "HfZrO4", "space_group": "Pc", "defect": "C on a site of O next to Y on a site of Zr", "symbol": "C_O–Y_Zr", "level": "(-2/-3)", "lies_on": "site 4 of O's 4 kinds (2 Hf and 2 Zr at a mean 2.19 Å in the crystal)", "method": "Every value is calculated by DFT, and not measured, in our plane-wave PAW DFT code. Each is under its method's name: the screened hybrid HSE06; DD-r²SCAN, which is r²SCAN with a share of 1/ε∞ = 0.205 of unscreened exact exchange; the middle-range hybrid HISS; or plain r²SCAN, whose gap is too narrow. The cell has 144 sites, on r²SCAN's lattice, with one mean-value k-point and smooth cutoffs centred on 510 eV (HSE06 and HISS) and 540 eV (DD-r²SCAN and r²SCAN). Each charge's start came from a search of many sites, shapes and spins in r²SCAN and HSE06, on an earlier build. HSE06 relaxed those starts. To find two states that a downhill path joins, one charge's structure is then given the other charge and relaxed. Each method relaxed both states at those spins, and followed each along the line through the minima, with closed shells kept unpolarised. Lower electronic states were searched for at both minima's structures, and not at the other points. The points take a looser SCF tolerance than the default, which moved a test's energy by under 0.2 meV. Where the carrier leaves its orbital on the defect, the difference of the two curves is extended as a straight line. Levels have Kumagai and Oba's correction (Phys. Rev. B 89, 195205), and count from that method's own band edges. The ions beyond the cell are added, as a second vibration that a point charge displaces, to the relaxation energies, Huang–Rhys factors, light, barriers and cross-sections. Cross-sections follow Alkauskas, Yan and Van de Walle (Phys. Rev. B 90, 075202), on each method's anharmonic curves. All take HSE06's electron–phonon coupling with the bands within 26 meV of the edge, uncorrected for the cell's charge, and a point charge's Sommerfeld factor at HSE06's harmonic mean mass. That analysis is by our own code. There is no spin–orbit coupling, dispersion term, vibrational entropy or narrowing of the gap by vibrations.", "lab_check": {"result": "This kind missed most of the marks that were set before it was compared with measurements. Only its levels passed. The figures are HSE06's, mostly for Si, Ge and GaN, and no gate oxide or silicon nitride was checked.", "levels": "Passed in HSE06 and DD-r²SCAN, and missed in the other two. 55 of 57 were found, and missed by 0.13 eV on average (10% of the gap), and by up to 0.67. DD-r²SCAN's missed by 0.13, HISS's by 0.18 and r²SCAN's by 0.28. Differences within a host missed by 0.14 eV, which is 90% of their mean size, though those over 0.2 eV had the right sign in 93% of pairs. The only three in oxides (Ga₂O₃ and ZnO) were all about 0.4 eV too shallow (34 to 71% of their depth). HSE06's gaps of GaN and AlN are 8% too narrow, and the other hybrids' 5 to 16% too wide. Oxides' gaps may be further off.", "relaxation_energies": "Missed. 20 were too large by 0.17 eV on average (53% of the measured mean), as an offset and not a factor, and the other hybrids' were larger still. In GaN about 0.07 eV of that comes from how the measured ones are defined. Changes within a host were good to 28%, and those over 0.1 eV had the right sign in 96% of pairs. Ten phonon energies were 37% too low, largely as they leave out the ions beyond the cell.", "light": "Missed. All 16 energies were too low, by 0.45 eV on average (17%; DD-r²SCAN's missed by 12% and HISS's by 11%) and by up to 1.3 in ZnO, though changes over 0.2 eV within a host all had the right sign. Ten widths in GaN were within 11% on average, but their order was unreliable.", "cross_sections": "Missed badly. 30 of 44 got a value. The 16 that release under three times their relaxation energy were off by a median factor of 10, and by up to 10⁵. The other 14 were off by a median factor of about 6,000, and by up to 10¹⁰ or more, nearly all too low, as were all 7 at attractive centres.", "barriers": "Missed. The cross-sections' own had a value for only 11, which missed by 0.02 eV on average, or as much as their size. Of the 16 classical barriers on the curves, 8 were under 0.1 eV, and the rest were 0.12 to 2.3 eV. So a high barrier or a small cross-section here doesn't show that the real capture is slow."}, "known_error": "A random sample, of 69 levels of 25 defects, was repeated in HSE06 in a cell about twice as large, at one k-point. In gaps over 2 eV the levels moved by 0.3% of the gap on average, the relaxation energies by 1.5% of their mean and the barriers by 5% of theirs. In narrower gaps those were 1.3%, 7% and 27%, the last mostly in a few cases. Cross-sections typically moved under twofold, but at worst by over 10⁵ (in Ge). By the later, fuller set of those repeats, about one in nine distances between the minima, and one in seven Huang–Rhys factors, moved by 10% or more. Searching 26 crossings in all coordinates changed their barriers by about 20% of their mean, and lowered 5 by over 0.1 eV. In a small cell, VASP's HSE06 repeated 172 sums of the two relaxation energies to 0.3% of their mean in the wider gaps, and to 0.5% in the narrower. In one more it ended in another electronic state, and was 55% higher. A barrier that rests on an extended curve is rough. Searching 61 defects again, with three times the random moves, found a lower state at 7 of their 183 stable charges (4%).", "definitions": "Q is the mass-weighted distance along the straight line from the higher charge's minimum (x = 0) to the lower's (x = 1). A charge's relaxation energy is its energy at the other's structure above its own minimum. Its phonon energy is from the cell's curvature along Q about that minimum, and its Huang–Rhys factor counts the phonons in its relaxation. A barrier on the curves is the least classical energy at which the two states meet, with the carrier at its band's edge. Tunnelling or a crossing off the line can make a real activation energy far lower, and a repulsive centre's field adds to it. Marcus's is (released − λ)²/4λ, for the mean relaxation energy λ, where the two are within twofold. A capture is inverted if it releases more than the final charge's relaxation energy. Light's energies are vertical ones, between the level and that band's edge. They're given where they lie in the gap and both charges keep the carrier on the defect, and don't show that it glows. A width is at half height, for a Gaussian. It takes one vibration along the line for all those in the cell, and so is narrower than they would give wherever soft and stiff ones both take part. A cross-section is for direct capture by many phonons alone, into one final structure, and is the coefficient over √(3kT/m), with the density-of-states mass. It leaves out capture through excited or hydrogen-like states, other vibrations, Auger capture and light, so a real one can be far larger. The carrier is taken to be in its band, though many oxides trap holes by themselves. A host's atom between the sites, with an empty site beside it, has sometimes just swung aside by about 1 Å, with its bonds whole. A small v is a vacancy.", "notes_with_values_in_HSE06_unless_they_name_another_method": ["In this host HSE06 traps a hole with no defect, about 0.35 eV from its band's edge. So a defect binds one only by as much as its level is deeper than that.", "Some of these results are doubtful; see the notes after them."], "band_gap_eV": {"HSE06": 5.62, "DD-r²SCAN": 6.33, "HISS": 6.49, "r²SCAN": 4.47}, "level_above_valence_band_eV": {"HSE06": 3.18, "DD-r²SCAN": 3.65, "HISS": 3.91, "r²SCAN": 2.48}, "distance_between_the_minima_u½Å": {"HSE06": 2.71, "DD-r²SCAN": 2.7, "HISS": 2.69, "r²SCAN": 2.68}, "longest_move_of_an_atom_Å": {"HSE06": 0.11, "DD-r²SCAN": 0.11, "HISS": 0.11, "r²SCAN": 0.11}, "part_of_each_relaxation_energy_from_ions_beyond_the_cell_eV": 0.29, "states": [{"charge": -2, "net_spin_μB": 1, "structure_in_HSE06": "One C lies on a 4-fold site of O, with 2 Hf at 2.11 to 2.17 Å, 1 Zr at 2.15 Å, 1 Y at 2.34 Å and 3 O at 2.50 to 2.64 Å. One Y lies on a 7-fold site of Zr, with 6 O at 2.18 to 2.34 Å and 1 C at 2.34 Å. Those two atoms are 2.34 Å apart.", "relaxation_energy_eV": {"HSE06": 1.01, "DD-r²SCAN": 1.03, "HISS": 1.08, "r²SCAN": 0.94}, "phonon_energy_meV": {"HSE06": 28, "DD-r²SCAN": 29, "HISS": 30, "r²SCAN": 28}, "Huang_Rhys_factor": {"HSE06": 29.0, "DD-r²SCAN": 29.0, "HISS": 30.0, "r²SCAN": 27.0}}, {"charge": -3, "net_spin_μB": 0, "structure_in_HSE06": "One C lies on a 4-fold site of O, with 1 Zr at 2.04 Å, 2 Hf at 2.05 to 2.09 Å, 1 Y at 2.29 Å and 2 O at 2.62 to 2.65 Å. One Y lies on a 7-fold site of Zr, with 6 O at 2.19 to 2.35 Å and 1 C at 2.29 Å. Those two atoms are 2.29 Å apart.", "relaxation_energy_eV": {"HSE06": 1.04, "DD-r²SCAN": 1.06, "HISS": 1.11, "r²SCAN": 0.97}, "phonon_energy_meV": {"HSE06": 30, "DD-r²SCAN": 30, "HISS": 31, "r²SCAN": 29}, "Huang_Rhys_factor": {"HSE06": 29.0, "DD-r²SCAN": 29.0, "HISS": 30.0, "r²SCAN": 27.0}}], "electron_capture": {"reaction": "C_O–Y_Zr(-2) + e⁻ → C_O–Y_Zr(-3)", "centre": "repulsive", "energy_released_eV": {"HSE06": 2.44, "DD-r²SCAN": 2.69, "HISS": 2.58, "r²SCAN": 1.99}, "Marcus's_barrier_eV": {"HSE06": 0.49, "DD-r²SCAN": 0.64, "HISS": 0.5, "r²SCAN": 0.28}, "emitted_light_eV": {"HSE06": 1.4, "DD-r²SCAN": 1.62, "HISS": 1.47, "r²SCAN": 1.02}, "its_width_at_0_K_eV": {"HSE06": 0.5, "DD-r²SCAN": 0.51, "HISS": 0.52, "r²SCAN": 0.49}, "absorbed_light_that_frees_the_carrier_eV": {"HSE06": 3.44, "DD-r²SCAN": 3.72, "HISS": 3.66, "r²SCAN": 2.93}, "direct_multiphonon_cross_section_at_300_K_cm²": {"HSE06": 1.5e-23, "DD-r²SCAN": "under 1e-24", "HISS": 8.1e-24, "r²SCAN": 1.5e-21}, "in_HSE06": {"coupling_eV_per_u½Å": 0.01, "coupling_taken_at": "C_O–Y_Zr(-3)", "Sommerfeld_factor_at_300_K": 0.0004, "coefficient_at_300_K_cm³_per_s": 1.3e-16, "cross_section_cm²": {"150 K": "under 1e-24", "450 K": 3.6e-22}, "its_activation_energy_near_300_K_eV": 0.2}}, "hole_capture": {"reaction": "C_O–Y_Zr(-3) + h⁺ → C_O–Y_Zr(-2)", "centre": "attractive", "energy_released_eV": {"HSE06": 3.18, "DD-r²SCAN": 3.65, "HISS": 3.91, "r²SCAN": 2.48}, "barrier_rests_on_an_extended_curve_in": "HSE06, DD-r²SCAN, HISS and r²SCAN", "Marcus's_barrier_eV": {"HSE06": 1.14, "DD-r²SCAN": 1.61, "HISS": 1.81, "r²SCAN": 0.6}, "emitted_light_eV": {"HSE06": 2.18, "DD-r²SCAN": 2.61, "HISS": 2.83, "r²SCAN": 1.53}, "its_width_at_0_K_eV": {"HSE06": 0.49, "DD-r²SCAN": 0.5, "HISS": 0.51, "r²SCAN": 0.48}, "absorbed_light_that_frees_the_carrier_eV": {"HSE06": 4.22, "DD-r²SCAN": 4.71, "HISS": 5.02, "r²SCAN": 3.45}, "doubts_on_the_cross_section": "In HSE06 the capture releases over three times its relaxation energy, where one vibration gives far too little, and other routes usually take over. An attractive centre often captures much faster through its hydrogen-like states.", "direct_multiphonon_cross_section_at_300_K_cm²": {"HSE06": "under 1e-24", "DD-r²SCAN": "under 1e-24", "HISS": "under 1e-24", "r²SCAN": 8.6e-21}, "in_HSE06": {"coupling_eV_per_u½Å": 0.0046, "coupling_taken_at": "C_O–Y_Zr(-2)", "Sommerfeld_factor_at_300_K": 27.0}}, "agreement_between_methods": {"the_level_lies": {"in the gap's upper half": "HSE06, DD-r²SCAN, HISS and r²SCAN"}, "the_lower_barrier_on_the_curves_is": {"the electron's": "HSE06, DD-r²SCAN, HISS and r²SCAN"}, "the_electron's_capture_is": {"inverted": "HSE06, DD-r²SCAN, HISS and r²SCAN"}, "the_hole's_capture_is": {"inverted": "HSE06, DD-r²SCAN, HISS and r²SCAN"}, "range_of_λ_among_the_hybrids_as_percent_of_its_mean": 7}, "atoms_in_HSE06": {"orbital_that_takes_the_carrier": "By Löwdin's projections at x = 0.5 and one k-point, which can make like atoms differ, it has 50% on C1 (mostly p), 14% on Zr1 (mostly d), 6% on Hf2 (mostly d) and 6% on Hf1 (mostly d), and 2% on the half of the atoms that is furthest from the defect.", "bonds_and_near_distances_that_change_most_Å_from_-2_to_-3": ["Zr1–C1 2.150 → 2.042", "O12–Hf1 2.177 → 2.275", "Hf2–O11 2.110 → 2.196", "Hf2–C1 2.171 → 2.093", "Zr1–O10 2.041 → 2.110", "Hf1–C1 2.107 → 2.051"], "columns": "atom | place at x = 0, in Å from the defect's middle | move to x = 1, in Å | moments at x = 0 and 1, in μB | Bader charges likewise", "nearest_atoms": ["C1 | 0.81 -0.52 -0.66 | 0.01 -0.05 0.04 | 0.52 0.00 | -1.57 -1.91", "Y1 | -0.81 0.52 0.66 | 0.07 -0.04 0.01 | 0.05 0.00 | 2.21 2.19", "Hf1 | 2.22 0.49 -1.87 | -0.07 -0.07 0.03 | 0.06 0.00 | 2.64 2.59", "Zr1 | 1.86 -1.89 0.63 | -0.05 0.05 0.01 | 0.11 0.00 | 2.59 2.49", "Hf2 | -0.46 -1.86 -1.80 | 0.07 0.06 0.00 | 0.06 0.00 | 2.67 2.62", "O1 | 0.08 2.37 -0.07 | 0.01 -0.01 -0.01 | 0.00 0.00 | -1.38 -1.38", "O2 | 0.66 -0.56 1.97 | -0.01 -0.01 0.11 | 0.05 0.00 | -1.39 -1.39", "O3 | -2.65 1.54 -0.15 | 0.03 -0.01 0.00 | 0.00 0.00 | -1.37 -1.38", "O4 | -1.40 1.52 2.65 | 0.01 0.00 0.00 | 0.00 0.00 | -1.39 -1.39", "O5 | -2.01 -0.99 -0.66 | 0.01 -0.01 -0.01 | 0.00 0.00 | -1.40 -1.41", "O6 | -2.09 -0.92 1.99 | 0.00 -0.01 0.01 | 0.00 0.00 | -1.40 -1.40", "O7 | 0.60 -0.53 -3.15 | 0.00 0.00 -0.11 | 0.07 0.00 | -1.37 -1.39", "O8 | 0.07 -2.98 -0.09 | 0.02 -0.05 -0.04 | 0.01 0.00 | -1.36 -1.36", "O9 | 3.54 -0.84 -0.62 | 0.01 0.02 0.00 | 0.00 0.00 | -1.38 -1.38", "O10 | 2.72 -3.58 -0.11 | 0.01 0.01 -0.03 | 0.01 0.00 | -1.37 -1.38", "O11 | -1.38 -3.59 -2.59 | -0.01 0.00 -0.02 | 0.01 0.00 | -1.39 -1.39", "O12 | 3.98 1.51 -2.64 | -0.01 0.00 -0.03 | 0.01 0.00 | -1.38 -1.38"]}, "curves_in_HSE06": {"columns": "x | Q in u½Å | the cell's energy in eV above its own minimum, of C_O–Y_Zr(-2) | of C_O–Y_Zr(-3). Brackets mark a point that the curve leaves out, as one charge's electrons are changing their state there or before it, and a dash one that wasn't obtained.", "points": ["-1.93 | -5.23 | 2.594 | (5.580)", "-1.41 | -3.83 | 1.397 | 4.027", "-0.92 | -2.49 | 0.598 | 2.648", "-0.44 | -1.20 | 0.139 | 1.533", "0.00 | 0.00 | 0.000 | 0.754", "0.25 | 0.68 | 0.045 | 0.429", "0.50 | 1.35 | 0.179 | 0.193", "0.75 | 2.03 | 0.405 | 0.049", "1.00 | 2.71 | 0.721 | 0.000", "1.43 | 3.86 | (1.436) | 0.145", "1.86 | 5.05 | – | 0.607", "2.30 | 6.24 | – | 1.407", "2.76 | 7.47 | – | 2.608"]}, "host_crystal": {"primitive_cell_Å": ["0.0000 5.0511 0.0000", "-0.0077 0.0000 5.0781", "5.2654 0.0000 -0.0080"], "supercell_matrix": [[-2, 1, -1], [1, -2, -1], [-1, -2, 1]], "nearest_image_Å": 12.5, "means_over_directions_in_r²SCAN": {"optical_permittivity": 4.88, "static_permittivity": 23.6, "mean_longitudinal_optical_phonon_meV": 83}, "masses_of_one_band_and_valley_in_HSE06": {"electron": {"density_of_states": 1.8, "harmonic_mean": 1.8}, "hole": {"density_of_states": 2.5, "harmonic_mean": 1.7}}}, "notes_on_the_results": {"notes_with_values_in_HSE06_unless_they_name_another_method": ["This C_O–Y_Zr(-2) lies 0.29 eV above the lowest that was found at that charge, which lies on site 3 of O's 4 kinds (2 Hf and 2 Zr at a mean 2.19 Å in the crystal). The level between the two charges' lowest states, which needs a change of site, is at 3.47 eV from the valence band's edge.", "In the search for starts this pair at -2 and -3 lay above its separated parts at every Fermi level, so there it isn't bound, and would last only while they can't move."]}, "run_times": ["HSE06 relaxation and search for lower electronic states in our DFT code, 4 runs (144 atoms): 34 to 50 s each on one H100.", "HSE06 in our DFT code: both charges' relaxations, the points of both curves, and the searches for lower electronic states (144 atoms): 259 s on one H100.", "HSE06 relaxation of the perfect supercell, and band edges in the primitive cell, in our DFT code (144 atoms): 24 s on one H200.", "HSE06 electron–phonon couplings with the band edges in our DFT code (144 atoms): 156 s on one H100.", "DD-r²SCAN in our DFT code: both charges' relaxations, the points of both curves, and the searches for lower electronic states (144 atoms): 345 s on one H100.", "DD-r²SCAN relaxation of the perfect supercell, and band edges in the primitive cell, in our DFT code (144 atoms): 24 s on one H200.", "HISS in our DFT code: both charges' relaxations, the points of both curves, and the searches for lower electronic states (144 atoms): 371 s on one H100.", "HISS relaxation of the perfect supercell, and band edges in the primitive cell, in our DFT code (144 atoms): 34 s on one H200.", "r²SCAN in our DFT code: both charges' relaxations, the points of both curves, and the searches for lower electronic states (144 atoms): 1,342 s on 32 vCPUs (AMD EPYC 9755).", "r²SCAN relaxation of the perfect supercell, and band edges in the primitive cell, in our DFT code (144 atoms): 17 s on 32 vCPUs (AMD EPYC)."]}